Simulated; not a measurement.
{"property": "binding of a point defect to a dislocation", "host": "AlP", "host_structure": "zinc-blende", "dislocation": "30° Shockley partial", "burgers_vector": "1/6⟨112⟩, 2.24 Å long", "line": "⟨110⟩", "glide_plane": "{111}", "core": "P core", "form": "glide set, with its core atoms paired along the line", "defect": "Te in place of P", "series": ["Substitutes for P, and its vacancy, at the 30° Shockley partial (P core) in AlP, by defect", "Te in place of P at the dislocations of AlP, by dislocation"], "definition": "The defect's energy in the perfect crystal less that at its best place found at the core, each over the same cell without it, so that a positive value means attraction. The defect is defined by the atoms added and removed, and may take any shape. The main value has the Fermi level at the middle of each method's own gap, and on each side the charge that HSE06 makes stable there, among those found. The cores' own bands keep their filling.", "cell": "A periodic cell of 576 atoms, 15.5 Å long along the line, has two straight dislocations of opposite sign, joined by a ribbon of intrinsic stacking fault. Each lies 19 Å from the nearest other, and the cell was strained to cancel its mean stress, except along the line. The two cores are chemically unlike, and can carry opposite charges, which shifts each one's electrostatic potential. One dislocation takes the defect.", "method": "Plane-wave PAW DFT in our DFT code, at 0 K, with no vibrations or spin–orbit coupling. Every run has a cutoff of 330 eV (the middle of its fade, and below the program's default for many elements) and Gaussian smearing of 0.01 eV. r²SCAN relaxed the structures, at its own lattice. The values in HSE06 and a dielectric-dependent r²SCAN hybrid (13.6% exact exchange, which is 1/ε∞ in r²SCAN) are single points on those. Each supercell's energy follows our DFT code's search for lower electronic states, magnetic ones included. The reference is a perfect supercell of 576 atoms with the same length along the line. Forces are under 0.02 eV/Å, at the k-point (¼, ¼, ¼). Charged cells have Kumagai and Oba's correction, with r²SCAN's static permittivity (a mean of 9.5), and the two cells are aligned by the potential at the atoms farthest from the cores. A charge counts only where our own test finds its carriers bound to the defect, and not spread through the cell or along a core. A carrier that only a hybrid's own relaxation would trap is missed.", "search": "At the core the learned potential PET-MAD made 62 relaxations, from unlike sites and from random leaps. At each charge of the main search another learned potential relaxed 41 starts. DFT relaxed 31 structures: the lowest of those and some sites picked for their strain or bonding, and at other charges its own lowest and some with a bond opened. The perfect crystal was searched likewise, with 3 in DFT.", "known_errors": "This kind of calculation missed its small check against measurements. In Si, r²SCAN binds neutral O 44% and neutral B 90% more strongly than measured, and neutral Au 53% more weakly, though measurements average over sites. A weaker check of sites, mostly against images of nitride alloys, passed with 9 of 10: in eight cases in GaN, AlN and diamond (four from one experiment) r²SCAN puts the solute on the observed side of the core, as its size alone would, and in GaN it picks the dislocation that gathers more Al, but not the one that gathers more Mg. Binding energies in other hosts, and the charge levels, are unchecked. In 15 repeats, a cell with 1.8 times the atoms changed r²SCAN's binding by 0.025 eV (3%) on average, and by up to 0.08 eV (20%) for a charged dopant in GaAs. In 5, a longer line changed it by 0.016 eV (1%) on average. In 29 random cases, two searches from different seeds, one twice as wide and neither with exchanges of atoms, gave main values within 0.05 eV in 25. For a vacancy and an interstitial in SiC they differed by 0.6 and 0.7 eV (19 and 66%). In 6 cases the energy at some charge differed by over 0.1 eV, so the other charges and the levels are less sure. On 67 bindings in 14 semiconductors, r²SCAN in VASP differed by 0.024 eV (2%) on average, and at most by 0.18 eV (43%), for Cu in InP. That leaves out five in which VASP ended in another spin state, and those in which it gave no value. In 58 tests of r²SCAN, PBEsol and RPBE on small cells, these settings gave forces within 0.5% of those at 600 eV with the default cores.", "doubts": ["A charged defect's binding here includes the electrostatic potential of a charged line, which depends on the distance to the other core, and in a real crystal on its screening.", "Some of these results are doubtful; see the notes after them."], "charge": {"at_the_core": 1, "in_the_perfect_crystal": 1}, "binding_energy_eV": {"r²SCAN": 0.09, "HSE06": 0.08, "dielectric-dependent r²SCAN hybrid": 0.08}, "agreement": "All find attraction. They span 0.01 eV, or 12% of their mean size.", "by_charge": {"+1": {"r²SCAN at the core": "4 Al at 2.69–2.72 Å, 0.0 μB", "r²SCAN in the perfect crystal": "4 Al at 2.65–2.66 Å, 0.0 μB", "binding_eV": {"r²SCAN": 0.09, "HSE06": 0.08}}, "0": {"r²SCAN at the core": "3 Al at 2.56–2.59 Å, 1.0 μB", "r²SCAN in the perfect crystal": "leaves electrons in a band"}, "−1": {"r²SCAN at the core": "3 Al at 2.55–2.61 Å, 0.0 μB", "r²SCAN in the perfect crystal": "leaves electrons in a band"}, "−2": {"r²SCAN at the core": "3 Al at 2.56–2.63 Å, 1.0 μB, but not stable while the clean core is neutral, so the core itself may hold these carriers", "r²SCAN in the perfect crystal": "not calculated"}, "−3": {"r²SCAN at the core": "3 Al + 1 P at 2.56–3.17 Å, 0.0 μB, but not stable while the clean core is neutral, so the core itself may hold these carriers", "r²SCAN in the perfect crystal": "not calculated"}}, "charge_levels": {"about": "Transitions between the charges that count, in eV above the perfect crystal's valence edge, so with no shallow, hydrogen-like ones. HSE06 has only the charges that r²SCAN makes stable, or nearly so, in or near its gap, at the core or in the crystal. The core's are given only within the window in which the clean core stays neutral, as judged by the clean array's bands and by opening a bond to trap two carriers.", "r²SCAN": {"crystal's_gap": 1.92, "in_the_perfect_crystal": "none found", "window": [1.04, 1.38], "at_the_core": "none found", "binding_eV_with_the_Fermi_level_at_the_window's_ends": [0.42, 1.1]}, "HSE06": {"crystal's_gap": 2.28, "in_the_perfect_crystal": "none found", "window": [1.08, 1.72], "at_the_core": {"+1/−1": 1.2}, "binding_eV_with_the_Fermi_level_at_the_window's_ends": [0.08, 1.11]}}, "by_place": {"about": "r²SCAN's binding at each unlike place that it relaxed, with the charge +1 there and in the perfect crystal. It leaves out 2 where the defect didn't hold that charge or the other dislocation changed, which may be lower.", "columns": ["x from the core's middle (Å)", "y", "the clean site's volume (% over the crystal's)", "nearest atoms", "binding (eV)"], "rows": [[-1.9, 2.6, 6.1, "4 Al at 2.69–2.72 Å", 0.09], [-1.9, 2.6, 3.5, "4 Al at 2.66–2.73 Å", 0.05], [9.4, 8.9, 0.0, "4 Al at 2.65–2.66 Å", 0.0, "between the dislocations"], [1.6, 2.6, 2.1, "4 Al at 2.62–2.75 Å", -0.02], [1.0, -3.9, -5.3, "4 Al at 2.60–2.64 Å", -0.43], [-0.3, -0.7, 0.6, "1 P + 3 Al at 2.56–2.76 Å", -0.45]]}, "structures_in_r²SCAN": {"about": "Of the main states. Atoms are given in Å from the guest, with z along the line, and at the core y normal to {111}. The crystal's nearest neighbours are 2.37 Å apart. A Löwdin charge depends on its basis, and suits only a comparison of the two places.", "clean_core": {"period_ang": 7.75, "in_7.75_ang_of_line": {"rings_of_3_4_5_or_7_atoms": {"5": 3}, "atoms_without_their_four_usual_neighbours": {"P bonded to 3 Al and 1 P": 2}}, "shortest_and_longest_bonds_ang": {"Al–P": [2.32, 2.46], "P–P": [2.28, 2.28]}, "least_and_greatest_bond_angle_deg": [90, 125]}, "at_the_core": {"ang_from_the_core's_middle": 3.2, "side": "away from the extra half-plane (stretched)", "clean_site's_Voronoi_volume_percent_over_the_crystal's": 6.1, "clean_site's_neighbours": {"Al": 4}, "electron's_potential_energy_at_the_clean_site_over_the_far_atoms'_eV": -0.31, "nearest_atoms": "4 Al at 2.69–2.72 Å", "ang_off_its_site": 0.03, "host_atoms_that_moved_over_0.3_bonds": 0, "Lowdin_charge_e": 0.1, "moment_added_to_the_cell_muB": 0.0, "charge_correction_eV": 0.08, "atoms": ["Te 0.00 0.00 0.00", "Al -1.31 0.93 2.15", "Al -0.36 -2.60 -0.59", "Al -1.35 0.92 -2.15", "Al 2.55 0.86 0.39", "P -1.36 -3.16 1.50", "P 3.50 0.01 -1.56", "P -0.06 0.03 -3.90", "P -1.16 3.25 -1.85", "P -0.06 0.03 3.93", "P 2.28 3.20 0.32", "P -3.49 0.05 1.89", "P -1.15 3.27 2.05", "P 1.71 -3.35 -1.57", "P -3.54 0.06 -2.02", "P 3.48 -0.02 2.42", "Al 2.24 0.79 -3.53", "Al -0.45 -2.31 3.56"]}, "in_the_perfect_crystal": {"nearest_atoms": "4 Al at 2.65–2.66 Å", "ang_off_its_site": 0.0, "host_atoms_that_moved_over_0.3_bonds": 0, "Lowdin_charge_e": 0.14, "moment_added_to_the_cell_muB": 0.0, "charge_correction_eV": 0.08, "atoms": ["Te 0.00 0.00 0.00", "Al -1.25 0.89 2.16", "Al -1.25 0.89 -2.16", "Al 2.50 0.89 0.00", "Al 0.00 -2.66 0.00", "P 0.01 -0.01 3.92", "P 0.01 -0.01 -3.92", "P 1.14 -3.20 1.97", "P 3.40 -0.01 -1.97", "P 1.14 -3.20 -1.97", "P 3.40 -0.01 1.97", "P 2.26 3.21 0.00", "P -2.28 -3.20 0.00", "P -1.13 3.21 1.95", "P -1.13 3.22 -1.95", "P -3.41 -0.01 -1.95", "P -3.41 -0.01 1.95"]}}, "notes_on_the_results": {"doubts": ["At the main charge, a state 0.54 eV lower in r²SCAN was set aside, as the other dislocation's bonds had changed in it.", "In r²SCAN the clean cell would itself take up charge at that Fermi level, so the neutral line isn't the true reference there."]}, "run_times": ["r²SCAN relaxation of the host alone in the dipole's cell, with a search for lower electronic states, in our DFT code (576 atoms): 26 s on one H100.", "a search of a defect's sites and shapes, with the learned potential PET-MAD, 2 runs (576 atoms): 232 to 242 s each on 16 vCPUs (AMD EPYC 9755).", "r²SCAN relaxation of the defect in the dipole's cell, with a search for lower electronic states, in our DFT code, 31 runs (576 atoms): 28 to 78 s each on one H100.", "relaxations with a learned potential, and not DFT, 8 runs (576 atoms): 4 to 11 s each on one shared H100.", "r²SCAN relaxation of the host after the guest has left, in the dipole's cell, with a search for lower electronic states, in our DFT code, 7 runs (576 atoms): 35 to 57 s each on one H100.", "HSE06 single point of the defect in the dipole's cell, with a search for lower electronic states, in our DFT code, 3 runs (576 atoms): 51 to 60 s each on one H100.", "HSE06 single point of the host alone in the dipole's cell, with a search for lower electronic states, in our DFT code (576 atoms): 45 s on one H100.", "r²SCAN relaxation of carriers that the clean core traps, in the dipole's cell, with a search for lower electronic states, in our DFT code, 2 runs (576 atoms): 28 to 35 s each on one H100.", "HSE06 single point of carriers that the clean core traps, in the dipole's cell, with a search for lower electronic states, in our DFT code (576 atoms): 48 s on one H100.", "dielectric-dependent r²SCAN hybrid single point of the defect in the dipole's cell, with a search for lower electronic states, in our DFT code (576 atoms): 69 s on one H100.", "dielectric-dependent r²SCAN hybrid single point of the host alone in the dipole's cell, with a search for lower electronic states, in our DFT code (576 atoms): 65 s on one H100.", "r²SCAN relaxation of the host alone in the perfect supercell, with a search for lower electronic states, in our DFT code (576 atoms): 24 s on one H100.", "r²SCAN relaxation of the defect in the perfect supercell, with a search for lower electronic states, in our DFT code, 3 runs (576 atoms): 28 to 56 s each on one H100.", "HSE06 single point of the defect in the perfect supercell, with a search for lower electronic states, in our DFT code (576 atoms): 52 s on one H100.", "HSE06 single point of the host alone in the perfect supercell, with a search for lower electronic states, in our DFT code (576 atoms): 44 s on one H100.", "dielectric-dependent r²SCAN hybrid single point of the defect in the perfect supercell, with a search for lower electronic states, in our DFT code (576 atoms): 79 s on one H100.", "dielectric-dependent r²SCAN hybrid single point of the host alone in the perfect supercell, with a search for lower electronic states, in our DFT code (576 atoms): 68 s on one H100."]}